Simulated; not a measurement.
{"formula": "YbH2", "space_group": "Pnma", "property": "orbital make-up of the electronic states", "method": {"name": "r²SCAN, with Löwdin's projections of the states", "program": "our DFT code", "known_error": "In our tests on 61 crystals, our DFT code and VASP agreed within 0.05 eV on a centre and 1 point on a share nine times in ten, but another choice of orbitals often changes a share by 10 to 60% of itself, and typically moves a centre by 0.1 eV, or by 0.3 for an early metal's d and 0.7 for a metal's p."}, "notes": ["Our DFT code projects the states on free atoms' orbitals, made orthogonal by Löwdin's method, and our own script averages over energy, so counts and shares are approximate.", "A shell's centre is the mean energy of the middle 80% of its filled states, over all its element's atoms, and its marks are the means around their 10% and 90% points. Its count includes its share of the bonds, so a formally empty shell has one too.", "Energies are from the valence-band top, and states are counted down to −12 eV, or −17 for Yb 5d. A shell may have gaps between its marks, so its centre is a mean and needn't be a level. Weight in a distant band can pull a mark far out, and the centre too.", "The shares of the highest filled and the lowest empty state are means over any states that are degenerate with them. Those within 0.3 eV can differ, since a flatter band nearby can outweigh that state.", "The rest of the states lies in shells that aren't named, such as most elements' outer s, or in no orbital, as between the atoms. Most metals' empty p shells aren't projected on, so their neighbours' counts and shares take in part of that weight.", "The d shell of Yb is wide enough to take in part of the neighbours' states, so its weight in the filled states can be too high.", "These states are calculated without spin–orbit coupling, which would split Yb 4f, and could mix or swap the make-up of the band edges.", "The remaining notes are on the crystal's structure and ground state.", "r²SCAN binds trivalent Yb too weakly, by about 0.6 eV for each Yb atom beyond its usual error, and divalent YbCl₂ by 0.4, in our tests against measurement.", "r²SCAN puts ytterbium's filled 4f states too high, so the real gap may be much wider than r²SCAN's.", "The ground state's two gaps alone don't show whether spin–orbit coupling has inverted the bands.", "With spin–orbit coupling a gap in r²SCAN is usually too narrow, unless the bands are inverted, so it needn't be nearer the real one than the gap without."], "structure": {"cell": {"a": 5.734, "b": 3.471, "c": 6.61}, "sites": [["Yb", "4c", 0.2421, 0.25, 0.1133], ["H", "4c", 0.3574, 0.25, 0.43], ["H", "4c", 0.4695, 0.25, 0.8214]], "relaxed_in": "r²SCAN", "starting_structure": "a calculated one from the Materials Project"}, "values": {"filled_shells": {"Yb 5d": {"electrons_per_atom": 1.6, "centre_eV": -4.72, "lower_mark_eV": -6.3, "upper_mark_eV": -1.4}, "Yb 4f": {"electrons_per_atom": 13.8, "centre_eV": -0.17, "lower_mark_eV": -0.3, "upper_mark_eV": -0.1}, "H 1s": {"electrons_per_atom": 1.1, "centre_eV": -5.03, "lower_mark_eV": -6.8, "upper_mark_eV": -4.1}}, "shares_within_0.3_eV_of_the_valence_band_top_percent": {"Yb 4f": 99, "Yb 5d": 1}, "shares_within_0.3_eV_of_the_conduction_band_bottom_percent": {"Yb 5d": 64, "Yb 4f": 26, "H 1s": 2, "the rest": 8}, "shares_of_the_highest_filled_state_percent": {"Yb 4f": 93, "Yb 5d": 4, "H 1s": 2}, "shares_of_the_lowest_empty_state_percent": {"Yb 5d": 54, "Yb 4f": 37, "H 1s": 1, "the rest": 8}}, "ground_state": {"method": "r²SCAN", "program": "our DFT code", "energy_above_hull_meV_per_atom": 0, "magnetic_order": "none"}, "run_times": {"this_property": ["Our DFT code, r²SCAN single point with density of states (12 atoms, 225 k-points, 1,440-point k-mesh for the density of states): 16 s on 16 vCPUs (AMD EPYC)."]}}